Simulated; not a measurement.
{"formula": "KAs4O6Br", "space_group": "P6/mmm", "property": "Seebeck coefficient against doping and temperature", "of": {"carriers": "holes"}, "method": {"name": "Boltzmann equation at a constant relaxation time, on r²SCAN's bands with spin–orbit coupling and without rVV10", "program": "The DFT code and BoltzTraP2 26.3.1", "known_error": "In our only tests with gaps over 1 eV in r²SCAN, on three oxides and TiCoSb, whose gaps reach 2.2 eV, it fell short of all 14 measured coefficients, typically by a third. Our checks add no k-points between the lines that a note describes, so a value can occasionally be off by several times what they show, above all where many bands cross near an edge, as in a supercell."}, "notes": ["Each mass is that of one parabolic band with as many holes and the same conductivity or Seebeck coefficient.", "The values without an axis are for grains of all orientations side by side.", "While one sign of carrier conducts, the coefficient depends on how the relaxation time changes with energy, and not on its length. The second set of values has scattering in proportion to the density of states, which in doped crystals missed measurements by more, nearly always falling short, and sometimes had the wrong sign.", "The highest power factor is sought among the dopings of 10¹⁷ to 10²¹ per cm³ that give the coefficient the carriers' own sign, and leave the Fermi level within 0.5 eV of the gap.", "Doping only moves the Fermi level in the static crystal's bands, which is crude at 10²¹ per cm³. Phonon drag and polarons are left out, and whether the crystal can be so doped or so heated isn't calculated.", "The remaining notes are on the crystal's structure and ground state.", "The gap in r²SCAN+rVV10 is typically 20 to 30% too narrow, by our tests."], "structure": {"cell": {"a": 5.252, "c": 8.805}, "sites": [["K", "1a", 0, 0, 0], ["As", "4h", "1/3", "2/3", 0.2908], ["O", "6i", 0.5, 0, 0.1799], ["Br", "1b", 0, 0, 0.5]], "relaxed_in": "r²SCAN+rVV10", "starting_structure": "a measured one from the Crystallography Open Database"}, "values": {"net_doping_per_cm3": [1e+18, 1e+19, 1e+20, 1e+21], "seebeck_coefficient_microvolt_per_K": {"300 K": [621, 423, 231, 75], "600 K": [704, 505, 308, 123], "900 K": [741, 543, 345, 150]}, "seebeck_coefficient_with_scattering_by_density_of_states_microvolt_per_K": {"300 K": [570, 372, 183, 49], "600 K": [656, 458, 262, 85], "900 K": [701, 503, 305, 115]}, "seebeck_coefficient_by_axis_microvolt_per_K": {"a": {"300 K": [624, 426, 234, 76], "600 K": [705, 506, 309, 121], "900 K": [739, 540, 342, 145]}, "c": {"300 K": [598, 400, 205, 50], "600 K": [691, 493, 298, 144], "900 K": [767, 569, 374, 202]}}, "conductivity_over_relaxation_time_1e18_per_ohm_m_s": {"300 K": [0.025, 0.24, 2.4, 21], "600 K": [0.021, 0.21, 2.1, 18], "900 K": [0.018, 0.18, 1.8, 16]}, "conductivity_over_relaxation_time_by_axis_1e18_per_ohm_m_s": {"a": {"300 K": [0.033, 0.33, 3.3, 29], "600 K": [0.029, 0.29, 2.9, 26], "900 K": [0.024, 0.24, 2.4, 21]}, "c": {"300 K": [0.0074, 0.074, 0.7, 4.0], "600 K": [0.0053, 0.053, 0.51, 4.0], "900 K": [0.0046, 0.045, 0.45, 4.1]}}, "fermi_level_below_the_valence_band_top_eV": {"300 K": [-0.12, -0.06, 0.0, 0.12], "600 K": [-0.3, -0.18, -0.06, 0.1], "900 K": [-0.51, -0.33, -0.14, 0.07]}, "conductivity_mass_in_electron_masses": {"300 K": [1.1, 1.1, 1.2, 1.3], "600 K": [1.3, 1.3, 1.3, 1.5], "900 K": [1.6, 1.6, 1.6, 1.8]}, "seebeck_mass_in_electron_masses": {"300 K": [2.7, 2.7, 2.7, 2.6], "600 K": [2.5, 2.5, 2.5, 2.3], "900 K": [2.3, 2.3, 2.3, 2.0]}, "highest_power_factor_over_relaxation_time_1e10_W_per_m_K2_s": {"300 K": 16, "600 K": 31, "900 K": 37}, "doping_at_that_power_factor_per_cm3": {"300 K": 3e+20, "600 K": 5e+20, "900 K": 7e+20}, "seebeck_coefficient_at_that_power_factor_microvolt_per_K": {"300 K": 146, "600 K": 170, "900 K": 185}, "gap_of_these_bands_eV": 3.63}, "ground_state": {"method": "r²SCAN+rVV10", "program": "dft", "energy_above_hull_meV_per_atom": 0, "magnetic_order": "none"}, "notes_on_the_results": {"notes": ["The bands have a gap of 3.63 eV, against a gap of 3.69 eV without spin–orbit coupling.", "Within 0.3 eV of their top, the valence bands have maxima at L (3 valleys) and at Γ (one valley, 0.23 eV lower). Valleys with a barrier of under 15 meV between them count as one. Where two bands cross, the interpolation can make the crossing look like a valley.", "The sums count the calculated bands' states within 1.2 eV of the band edges, with BoltzTraP2's limit on the Fermi function's argument (fd._FD_XMAX) set to 60. For the second set, our script finds the mean squared velocity at each energy in bins of 0.005 meV, on up to eight randomly shifted k-meshes.", "BoltzTraP2 interpolated the bands from 220 k-points that symmetry leaves distinct, and misses further points near the edges by about 1 meV. The crystal's lattice planes lie up to 8.8 Å apart, so each k-point near a band edge was put on a line of 20 across the zone, at right angles to those planes. As a check, the sums were repeated with lines of half as many, and with a Fourier series that is smoother from one line to the next, each time with other random shifts. That changes the given tables of Seebeck coefficients and conductivities by 1% or less, with a coefficient's size taken as at least 86 μV/K and at most 500."]}, "run_times": {"this_property": ["r²SCAN single point, 2 runs (12 atoms): 6 s (75 k-points) and 7 s (245 k-points) on 4 vCPUs (AMD EPYC).", "r²SCAN single point with band energies, 2 runs (12 atoms, 75 k-points): 9 s (bands at 49 k-points) and 10 s (bands at 32 k-points) on 4 vCPUs (AMD EPYC).", "r²SCAN+SOC single point with band energies, 2 runs (12 atoms, 75 k-points): 9 s (bands at 24 k-points) and 29 s (bands at 100 k-points) on 16 vCPUs (Intel Xeon).", "r²SCAN+SOC single point with band energies (12 atoms, 75 k-points, bands at 142 k-points): 1.9 min on 4 vCPUs (Intel Xeon).", "BoltzTraP2, band interpolation and Boltzmann transport, 3 runs (12 atoms, 9 bands): from 17 s (120 irreducible k-points) to 21 s (220 irreducible k-points) on 4 vCPUs (AMD EPYC), summing to 56 s.", "BoltzTraP2, band interpolation and search for valleys (12 atoms, 9 bands, 84 irreducible k-points): 2 s on 4 vCPUs (AMD EPYC).", "Together these used 24 vCPU-minutes."]}}